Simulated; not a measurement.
{"formula": "MoFe4", "space_group": "I4/mmm", "property": "magnetocrystalline anisotropy and orbital moments", "method": {"name": "r²SCAN with spin–orbit coupling, in the projected form, by second variation, summed by tetrahedra", "program": "dft", "known_error": "On 20 ferromagnetic metals in our tests, given their measured structures and orders, it had the measured easy direction for 16 and the anisotropy constant within a factor of two for 10, but another order can reverse its sign. r²SCAN has no unique form for spins that can tilt. On 60 random magnets with small cells, in the DFT code but with smearing, older PAW data and coarser k-meshes, the spin–orbit part in its multicollinear form, which we trust less, differed from the projected form's by a median of 21%, and had the other sign for 6. In the projected form, second variation came within 10% of self-consistent runs for 56 of the 58 of those that had both."}, "notes": ["The anisotropy is for 0 K, and includes the dipolar energy. We haven't tested the orbital moments against measurements.", "An element's sites are numbered as they come in the structure.", "The remaining notes are on the crystal's structure and ground state.", "Another structure of this formula, one from Alexandria in space group I4/m, lies 5 meV per atom below the crystal.", "r²SCAN puts the magnetic metals Cr, Fe and Co too low in energy beside many of their compounds, so one that has been made can seem unstable, most of all where that element is among its competing phases.", "r²SCAN can give a metal moments that are too large, or that the real one lacks, and can choose the wrong order."], "caution": "Some of these results are doubtful; see the notes after them.", "structure": {"cell": {"a": 2.903, "c": 14.679}, "sites": [["Mo", "2a", 0, 0, 0], ["Fe", "4e", 0, 0, 0.2017], ["Fe", "4e", 0, 0, 0.3929]], "relaxed_in": "r²SCAN", "starting_structure": "a calculated one from the Alexandria database"}, "values": {"anisotropy_constant_MJ_per_m3": -0.094, "anisotropy_energy_meV_per_magnetic_atom": -0.0091, "easy_plane_at_right_angles_to": "c", "direction_is_clear_of_the_k_point_error": false, "spin_magnetisation_T": 1.75, "orbital_moments_μB": {"spins along c": {"Mo": 0.005, "Fe1": 0.052, "Fe2": 0.052}, "spins along a": {"Mo": 0.001, "Fe1": 0.054, "Fe2": 0.053}}}, "ground_state": {"method": "r²SCAN", "program": "dft", "energy_above_hull_meV_per_atom": 83, "magnetic_order": "ferromagnetic"}, "notes_on_the_results": {"notes": ["Spin–orbit coupling is added to the collinear state by second variation. In r²SCAN the spin moments within atomic spheres are Mo −0.44, Fe1 2.76, Fe2 2.43 μB. The magnetic atoms are taken to be those of Fe1 and Fe2.", "The spins come out lying in the plane at right angles to c. Along c they cost 0.0091 meV per magnetic atom more, so K = −0.094 MJ/m³, to within about 0.050 from the k-points and how they are summed. K is too near its error, so which direction is easier isn't settled.", "In meV per magnetic atom, the energy along a less that along c is made of +0.0128 from spin–orbit coupling in second variation with smearing, +0.0097 from removing the smearing and −0.0316 from the dipolar fields between the atoms (without a sample's shape). Half the change in each element's spin–orbit energy is Mo +0.0423, Fe −0.0312. That splits what two elements cause together equally between them, and would add up to the first part if second order were exact. The shares leave out what removing the smearing adds, so they are at best a rough guide to which element causes the anisotropy.", "Orbital moments are means over a site's atoms, projected on orthogonalised (Löwdin) atomic orbitals, in second variation, and positive where parallel to the atom's spin.", "The anisotropy field 2|K|/M would be 0.136 T, but no field, magnetic hardness or energy product is given as a value, since K's sign isn't settled.", "The elements' parts nearly cancel, so second variation may be far off a self-consistent result.", "The dipolar part is summed over the spin density of the run without spin–orbit coupling. It leaves out each atom's field on itself, taking an atom to be all the points that lie nearest to it. With touching spheres as the atoms, it would be −0.0312 meV per magnetic atom, in place of −0.0316.", "In its projected form, r²SCAN sees the spin density only along the direction that is being tested, so a tilt of the spins away from that direction has no exchange field.", "The finest k-mesh has 18,225 points. The directions' energies are summed on it by tetrahedra, which have no smearing but converge more slowly with the k-mesh. The density, the spin and orbital moments and the elements' shares have a Gaussian smearing of 0.1 eV. The PAW data and the cutoff, of 561 eV, are the defaults of the DFT code."]}, "run_times": {"this_property": ["r²SCAN single point (5 atoms, 675 k-points, spin-polarised): 16 s on 4 vCPUs (Intel Xeon).", "NumPy and SciPy, dipolar sum over the spin density: 4 s on 4 vCPUs (Intel Xeon).", "r²SCAN single point with force-theorem magnetic anisotropy, continued from the converged state, 2 runs (5 atoms, 675 k-points, spin-polarised): 2.0 min (5,400-point k-mesh for the non-self-consistent bands) and 4.5 min (18,225-point k-mesh for the non-self-consistent bands) on 4 vCPUs (Intel Xeon).", "Together these used 27 vCPU-minutes."]}}